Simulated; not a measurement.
{"material": "amorphous Lu₀.₈Al₀.₂O₁.₅ on GaN", "family": "amorphous insulators on GaN and silicon carbide", "design": {"channel": "GaN", "host": "Lu", "guest": "Al", "share": 0.2, "nitrogen": 0}, "what": "one periodic stack of amorphous Lu₀.₈Al₀.₂O₁.₅ and GaN(0001), with two interfaces", "formula": "Al9Ga120Lu35H18N120O75", "method": "Quenched from the melt with the learned potential PET-MAD, and partly relaxed in r²SCAN with the channel's inner planes held. The barriers use this stack's line-up, HSE06 edges for the channel, and dielectric-dependent PBE0 edges for the vibrating glass. The channel is two mirrored halves, whose backs are capped with hydrogen and face each other across a gap.", "check_against_measurements": {"summary": "Barriers for holes were compared with 18 photoemission values from three groups, mostly of simple oxides on GaN. A change of insulator within one group's values was 0.63 eV off, against 1.03 eV for predicting no change, but among the metal oxides alone it was hardly better than predicting no change. Barriers for electrons failed the same check (1.6 eV off, no better than no change), and oxynitrides, the interface's own dipole and the other properties are unchecked.", "properties": {"barrier for holes": {"bar": "missed, with an error in a change of 0.63 eV, where 0.5 was allowed and predicting no change gives 1.03", "least_change_taken_as_resolved": "0.65 eV"}}, "failed": {"barrier for electrons": "an error in a change of 1.63 eV, against a bar of 0.50 and 1.60 for predicting no change"}}, "known_limit": "Against 12 measured cases on GaN and SiC, ten of this method's conduction edges were within about 0.8 eV, as often high as low. MgO's was about 3 eV too low, and that of an oxide of Al and Ti 1.5 eV too high. So a change in the barrier for electrons between insulators was no better than predicting none.", "caveats": ["By our own rule, a cell is partly crystallised if its cations' strongest Bragg peak is over half a perfect crystal's. Glassy ones have 0.15 to 0.4 of it, and some lie between.", "The hybrid's gaps of these glasses can miss those of real films by about 2 eV either way. Silica's is 9.9 eV against a measured 8.9 (Afanas'ev and Stesmans, 2000), and MgO's barriers on GaN are 2.3 eV for holes and 0.1 for electrons, against a measured 1.2 and 2.8 (Supardan and colleagues, 2019)."], "quench_ps": 13.8, "partly_crystallised": false, "strongest_bragg_peak_of_the_cations": 0.223, "barriers_ev": {"electrons": 1.054, "holes": 1.522}, "r2scan_gap_at_one_k_point_ev": 2.098, "largest_force_left_ev_angstrom": 0.337, "structure_from_learned_potential": {"lattice_angstrom": [[9.567, 5.524, 0.0], [-9.567, 5.524, 0.0], [0.0, 0.0, 45.165]], "sites_fractional": [["Ga", 0.0014, 0.4991, 0.6204], ["Ga", 0.1663, 0.8364, 0.6224], ["Ga", 0.0021, 0.0043, 0.6209], ["Ga", 0.1691, 0.3394, 0.6226], ["Ga", 0.3352, 0.6717, 0.6217], ["Ga", 0.3335, 0.1688, 0.6204], ["Ga", 0.5015, 0.5003, 0.6219], ["Ga", 0.6695, 0.825, 0.6201], ["Ga", 0.4972, 0.9995, 0.6198], ["Ga", 0.6727, 0.3376, 0.6215], ["Ga", 0.8386, 0.6687, 0.6196], ["Ga", 0.8327, 0.1617, 0.621], ["N", 0.1675, 0.6695, 0.6073], ["N", 0.3315, 0.0006, 0.6068], ["N", 0.1689, 0.1729, 0.6071], ["N", 0.3363, 0.504, 0.6078], ["N", 0.5033, 0.8347, 0.6071], ["N", 0.5038, 0.3347, 0.6076], ["N", 0.6679, 0.6604, 0.6059], ["N", 0.8332, 0.9972, 0.6065], ["N", 0.6673, 0.1683, 0.6074], ["N", 0.836, 0.5, 0.6064], ["N", 0.0026, 0.8377, 0.6065], ["N", 0.9999, 0.3302, 0.6073], ["Ga", 0.167, 0.6675, 0.564], ["Ga", 0.3325, 0.9997, 0.5636], ["Ga", 0.1668, 0.1678, 0.5639], ["Ga", 0.3337, 0.5004, 0.5642], ["Ga", 0.5003, 0.8331, 0.5638], ["Ga", 0.5008, 0.3338, 0.564], ["Ga", 0.6665, 0.6655, 0.5632], ["Ga", 0.8335, 0.9996, 0.5636], ["Ga", 0.667, 0.1672, 0.5638], ["Ga", 0.8335, 0.4997, 0.5634], ["Ga", 0.0008, 0.8342, 0.5636], ["Ga", 0.0003, 0.3327, 0.5639], ["N", 0.0, 0.5, 0.5495], ["N", 0.1667, 0.8333, 0.5495], ["N", 0.0, 0.0, 0.5495], ["N", 0.1667, 0.3333, 0.5495], ["N", 0.3333, 0.6667, 0.5495], ["N", 0.3333, 0.1667, 0.5495], ["N", 0.5, 0.5, 0.5495], ["N", 0.6667, 0.8333, 0.5495], ["N", 0.5, 0.0, 0.5495], ["N", 0.6667, 0.3333, 0.5495], ["N", 0.8333, 0.6667, 0.5495], ["N", 0.8333, 0.1667, 0.5495], ["Ga", 0.0, 0.5, 0.5062], ["Ga", 0.1667, 0.8333, 0.5062], ["Ga", 0.0, 0.0, 0.5062], ["Ga", 0.1667, 0.3333, 0.5062], ["Ga", 0.3333, 0.6667, 0.5062], ["Ga", 0.3333, 0.1667, 0.5062], ["Ga", 0.5, 0.5, 0.5062], ["Ga", 0.6667, 0.8333, 0.5062], ["Ga", 0.5, 0.0, 0.5062], ["Ga", 0.6667, 0.3333, 0.5062], ["Ga", 0.8333, 0.6667, 0.5062], ["Ga", 0.8333, 0.1667, 0.5062], ["N", 0.1667, 0.6667, 0.492], ["N", 0.3333, 1.0, 0.492], ["N", 0.1667, 0.1667, 0.492], ["N", 0.3333, 0.5, 0.492], ["N", 0.5, 0.8333, 0.492], ["N", 0.5, 0.3333, 0.492], ["N", 0.6667, 0.6667, 0.492], ["N", 0.8333, 1.0, 0.492], ["N", 0.6667, 0.1667, 0.492], ["N", 0.8333, 0.5, 0.492], ["N", 0.0, 0.8333, 0.492], ["N", 1.0, 0.3333, 0.492], ["Ga", 0.1667, 0.6667, 0.4487], ["Ga", 0.3333, 1.0, 0.4487], ["Ga", 0.1667, 0.1667, 0.4487], ["Ga", 0.3333, 0.5, 0.4487], ["Ga", 0.5, 0.8333, 0.4487], ["Ga", 0.5, 0.3333, 0.4487], ["Ga", 0.6667, 0.6667, 0.4487], ["Ga", 0.8333, 1.0, 0.4487], ["Ga", 0.6667, 0.1667, 0.4487], ["Ga", 0.8333, 0.5, 0.4487], ["Ga", 0.0, 0.8333, 0.4487], ["Ga", 1.0, 0.3333, 0.4487], ["N", 0.0, 0.5, 0.4345], ["N", 0.1667, 0.8333, 0.4345], ["N", 0.0, 0.0, 0.4345], ["N", 0.1667, 0.3333, 0.4345], ["N", 0.3333, 0.6667, 0.4345], ["N", 0.3333, 0.1667, 0.4345], ["N", 0.5, 0.5, 0.4345], ["N", 0.6667, 0.8333, 0.4345], ["N", 0.5, 0.0, 0.4345], ["N", 0.6667, 0.3333, 0.4345], ["N", 0.8333, 0.6667, 0.4345], ["N", 0.8333, 0.1667, 0.4345], ["Ga", 0.0, 0.5, 0.3912], ["Ga", 0.1667, 0.8333, 0.3912], ["Ga", 0.0, 0.0, 0.3912], ["Ga", 0.1667, 0.3333, 0.3912], ["Ga", 0.3333, 0.6667, 0.3912], ["Ga", 0.3333, 0.1667, 0.3912], ["Ga", 0.5, 0.5, 0.3912], ["Ga", 0.6667, 0.8333, 0.3912], ["Ga", 0.5, 0.0, 0.3912], ["Ga", 0.6667, 0.3333, 0.3912], ["Ga", 0.8333, 0.6667, 0.3912], ["Ga", 0.8333, 0.1667, 0.3912], ["N", 0.1667, 0.6667, 0.377], ["N", 0.3333, 1.0, 0.377], ["N", 0.1667, 0.1667, 0.377], ["N", 0.3333, 0.5, 0.377], ["N", 0.5, 0.8333, 0.377], ["N", 0.5, 0.3333, 0.377], ["N", 0.6667, 0.6667, 0.377], ["N", 0.8333, 1.0, 0.377], ["N", 0.6667, 0.1667, 0.377], ["N", 0.8333, 0.5, 0.377], ["N", 0.0, 0.8333, 0.377], ["N", 1.0, 0.3333, 0.377], ["H", 0.3333, 1.0, 0.3544], ["H", 0.1667, 0.1667, 0.3544], ["H", 0.3333, 0.5, 0.3544], ["H", 0.5, 0.8333, 0.3544], ["H", 0.6667, 0.6667, 0.3544], ["H", 0.6667, 0.1667, 0.3544], ["H", 0.8333, 0.5, 0.3544], ["H", 0.0, 0.8333, 0.3544], ["H", 1.0, 0.3333, 0.3544], ["Ga", 0.0007, 0.5029, 0.9992], ["Ga", 0.1688, 0.8368, 0.0006], ["Ga", 0.9963, 0.9986, 0.0021], ["Ga", 0.1631, 0.3346, 0.0017], ["Ga", 0.3341, 0.6701, 0.9996], ["Ga", 0.3331, 0.1687, 0.0013], ["Ga", 0.5061, 0.502, 0.0015], ["Ga", 0.6682, 0.8356, 0.9991], ["Ga", 0.4993, 0.9996, 0.001], ["Ga", 0.6676, 0.3376, 0.0011], ["Ga", 0.8355, 0.6699, 0.0007], ["Ga", 0.8274, 0.1709, 0.9982], ["N", 0.168, 0.668, 0.0143], ["N", 0.3344, 0.0025, 0.0151], ["N", 0.1637, 0.1673, 0.0146], ["N", 0.3356, 0.5017, 0.0132], ["N", 0.5017, 0.8328, 0.0141], ["N", 0.5006, 0.3345, 0.0151], ["N", 0.6693, 0.671, 0.0147], ["N", 0.8305, 0.0053, 0.0135], ["N", 0.6639, 0.1694, 0.0144], ["N", 0.8352, 0.5038, 0.0142], ["N", 0.0006, 0.8339, 0.0148], ["N", 0.9958, 0.3339, 0.014], ["Ga", 0.1669, 0.6666, 0.0573], ["Ga", 0.3336, 0.0001, 0.0578], ["Ga", 0.1664, 0.1667, 0.0579], ["Ga", 0.3339, 0.5007, 0.0573], ["Ga", 0.5004, 0.833, 0.0574], ["Ga", 0.5002, 0.3332, 0.058], ["Ga", 0.6674, 0.6678, 0.0577], ["Ga", 0.8324, 0.0011, 0.0571], ["Ga", 0.6667, 0.167, 0.0575], ["Ga", 0.8342, 0.5007, 0.0575], ["Ga", 0.0004, 0.833, 0.0579], ["Ga", 0.9987, 0.3332, 0.0573], ["N", 0.0, 0.5, 0.0717], ["N", 0.1667, 0.8333, 0.0717], ["N", 0.0, 0.0, 0.0717], ["N", 0.1667, 0.3333, 0.0717], ["N", 0.3333, 0.6667, 0.0717], ["N", 0.3333, 0.1667, 0.0717], ["N", 0.5, 0.5, 0.0717], ["N", 0.6667, 0.8333, 0.0717], ["N", 0.5, 0.0, 0.0717], ["N", 0.6667, 0.3333, 0.0717], ["N", 0.8333, 0.6667, 0.0717], ["N", 0.8333, 0.1667, 0.0717], ["Ga", 0.0, 0.5, 0.115], ["Ga", 0.1667, 0.8333, 0.115], ["Ga", 0.0, 0.0, 0.115], ["Ga", 0.1667, 0.3333, 0.115], ["Ga", 0.3333, 0.6667, 0.115], ["Ga", 0.3333, 0.1667, 0.115], ["Ga", 0.5, 0.5, 0.115], ["Ga", 0.6667, 0.8333, 0.115], ["Ga", 0.5, 0.0, 0.115], ["Ga", 0.6667, 0.3333, 0.115], ["Ga", 0.8333, 0.6667, 0.115], ["Ga", 0.8333, 0.1667, 0.115], ["N", 0.1667, 0.6667, 0.1292], ["N", 0.3333, 1.0, 0.1292], ["N", 0.1667, 0.1667, 0.1292], ["N", 0.3333, 0.5, 0.1292], ["N", 0.5, 0.8333, 0.1292], ["N", 0.5, 0.3333, 0.1292], ["N", 0.6667, 0.6667, 0.1292], ["N", 0.8333, 1.0, 0.1292], ["N", 0.6667, 0.1667, 0.1292], ["N", 0.8333, 0.5, 0.1292], ["N", 0.0, 0.8333, 0.1292], ["N", 1.0, 0.3333, 0.1292], ["Ga", 0.1667, 0.6667, 0.1725], ["Ga", 0.3333, 1.0, 0.1725], ["Ga", 0.1667, 0.1667, 0.1725], ["Ga", 0.3333, 0.5, 0.1725], ["Ga", 0.5, 0.8333, 0.1725], ["Ga", 0.5, 0.3333, 0.1725], ["Ga", 0.6667, 0.6667, 0.1725], ["Ga", 0.8333, 1.0, 0.1725], ["Ga", 0.6667, 0.1667, 0.1725], ["Ga", 0.8333, 0.5, 0.1725], ["Ga", 0.0, 0.8333, 0.1725], ["Ga", 1.0, 0.3333, 0.1725], ["N", 0.0, 0.5, 0.1867], ["N", 0.1667, 0.8333, 0.1867], ["N", 0.0, 0.0, 0.1867], ["N", 0.1667, 0.3333, 0.1867], ["N", 0.3333, 0.6667, 0.1867], ["N", 0.3333, 0.1667, 0.1867], ["N", 0.5, 0.5, 0.1867], ["N", 0.6667, 0.8333, 0.1867], ["N", 0.5, 0.0, 0.1867], ["N", 0.6667, 0.3333, 0.1867], ["N", 0.8333, 0.6667, 0.1867], ["N", 0.8333, 0.1667, 0.1867], ["Ga", 0.0, 0.5, 0.23], ["Ga", 0.1667, 0.8333, 0.23], ["Ga", 0.0, 0.0, 0.23], ["Ga", 0.1667, 0.3333, 0.23], ["Ga", 0.3333, 0.6667, 0.23], ["Ga", 0.3333, 0.1667, 0.23], ["Ga", 0.5, 0.5, 0.23], ["Ga", 0.6667, 0.8333, 0.23], ["Ga", 0.5, 0.0, 0.23], ["Ga", 0.6667, 0.3333, 0.23], ["Ga", 0.8333, 0.6667, 0.23], ["Ga", 0.8333, 0.1667, 0.23], ["N", 0.1667, 0.6667, 0.2442], ["N", 0.3333, 1.0, 0.2442], ["N", 0.1667, 0.1667, 0.2442], ["N", 0.3333, 0.5, 0.2442], ["N", 0.5, 0.8333, 0.2442], ["N", 0.5, 0.3333, 0.2442], ["N", 0.6667, 0.6667, 0.2442], ["N", 0.8333, 1.0, 0.2442], ["N", 0.6667, 0.1667, 0.2442], ["N", 0.8333, 0.5, 0.2442], ["N", 0.0, 0.8333, 0.2442], ["N", 1.0, 0.3333, 0.2442], ["H", 0.3333, 1.0, 0.2668], ["H", 0.1667, 0.1667, 0.2668], ["H", 0.3333, 0.5, 0.2668], ["H", 0.5, 0.8333, 0.2668], ["H", 0.6667, 0.6667, 0.2668], ["H", 0.6667, 0.1667, 0.2668], ["H", 0.8333, 0.5, 0.2668], ["H", 0.0, 0.8333, 0.2668], ["H", 1.0, 0.3333, 0.2668], ["O", 0.0572, 0.568, 0.8385], ["Lu", 0.1833, 0.1859, 0.6861], ["Lu", 0.1404, 0.1517, 0.9381], ["Lu", 0.2511, 0.1696, 0.8712], ["Lu", 0.9881, 0.8443, 0.687], ["O", 0.4897, 0.9961, 0.6612], ["O", 0.1784, 0.0229, 0.9091], ["O", 0.8643, 0.8437, 0.9045], ["Lu", 0.8686, 0.5156, 0.8755], ["O", 0.7347, 0.7202, 0.7898], ["O", 0.6832, 0.3481, 0.6649], ["Lu", 0.5013, 0.1669, 0.6835], ["O", 0.5025, 0.9891, 0.9607], ["O", 0.9976, 0.485, 0.6608], ["Lu", 0.0991, 0.433, 0.7468], ["Al", 0.6804, 0.5129, 0.9428], ["Lu", 0.0647, 0.1204, 0.7578], ["O", 0.9573, 0.484, 0.7198], ["O", 0.2683, 0.344, 0.7258], ["Lu", 0.6511, 0.6449, 0.874], ["O", 0.7302, 0.3449, 0.8449], ["O", 0.8176, 0.6737, 0.9587], ["O", 0.9895, 0.1655, 0.9102], ["O", 0.5454, 0.1636, 0.9163], ["O", 0.3374, 0.8407, 0.9069], ["Lu", 0.1407, 0.6565, 0.6864], ["O", 0.8502, 0.669, 0.6601], ["O", 0.3426, 0.6699, 0.958], ["O", 0.8469, 0.9696, 0.7586], ["O", 0.2494, 0.604, 0.7199], ["O", 0.7974, 0.6255, 0.8448], ["Lu", 0.8565, 0.0295, 0.8787], ["O", 0.5914, 0.4275, 0.729], ["Lu", 0.7026, 0.7608, 0.744], ["O", 0.8836, 0.1746, 0.8366], ["O", 0.7183, 0.1847, 0.78], ["O", 0.1949, 0.0424, 0.7764], ["O", 0.0031, 0.5053, 0.7785], ["Lu", 0.3487, 0.019, 0.9353], ["O", 0.0403, 0.7171, 0.8934], ["Lu", 0.1572, 0.6808, 0.9325], ["O", 0.9781, 0.9762, 0.9613], ["Lu", 0.3537, 0.5308, 0.6878], ["Al", 0.0444, 0.8861, 0.8864], ["Al", 0.0438, 0.2056, 0.8215], ["O", 0.2701, 0.6102, 0.7847], ["O", 0.8181, 0.6967, 0.7193], ["O", 0.8079, 0.201, 0.958], ["O", 0.49, 0.6031, 0.7337], ["Lu", 0.3061, 0.4973, 0.8747], ["O", 0.2936, 0.3309, 0.9049], ["O", 0.1598, 0.3371, 0.9603], ["Lu", 0.4634, 0.9811, 0.799], ["Lu", 0.9942, 0.3409, 0.93], ["O", 0.4818, 0.1796, 0.7951], ["O", 0.6645, 0.7989, 0.6601], ["O", 0.6379, 0.9637, 0.893], ["Lu", 0.6379, 0.9491, 0.678], ["O", 0.5022, 0.4969, 0.6637], ["O", 0.4499, 0.2192, 0.858], ["O", 0.487, 0.639, 0.9044], ["O", 0.6827, 0.3679, 0.9596], ["Lu", 0.5469, 0.3574, 0.8215], ["Lu", 0.7433, 0.0787, 0.7446], ["Al", 0.6999, 0.2468, 0.9365], ["Lu", 0.926, 0.6155, 0.7475], ["O", 0.0112, 0.5094, 0.9588], ["O", 0.3253, 0.6746, 0.6628], ["O", 0.9969, 0.0439, 0.8055], ["O", 0.0184, 0.0012, 0.8604], ["O", 0.1854, 0.3571, 0.6642], ["O", 0.3382, 0.176, 0.6614], ["Lu", 0.6018, 0.1661, 0.8722], ["Lu", 0.5842, 0.256, 0.7535], ["O", 0.7065, 0.5261, 0.9043], ["O", 0.615, 0.8806, 0.722], ["O", 0.5184, 0.9846, 0.8445], ["O", 0.8108, 0.1372, 0.6619], ["O", 0.1697, 0.5139, 0.9063], ["Lu", 0.3239, 0.4722, 0.8069], ["Lu", 0.6818, 0.5295, 0.6856], ["O", 0.152, 0.8316, 0.6634], ["O", 0.2467, 0.8217, 0.8117], ["O", 0.6886, 0.8386, 0.85], ["O", 0.5289, 0.5012, 0.9601], ["Al", 0.4383, 0.4265, 0.7426], ["O", 0.1839, 0.8437, 0.9605], ["Lu", 0.1077, 0.9266, 0.8142], ["O", 0.9864, 0.7238, 0.7932], ["Al", 0.1296, 0.642, 0.8021], ["O", 0.6853, 0.8355, 0.9572], ["O", 0.3823, 0.7001, 0.8541], ["O", 0.7387, 0.4613, 0.7899], ["Al", 0.8369, 0.8339, 0.9435], ["O", 0.4042, 0.1605, 0.7236], ["Lu", 0.2304, 0.7694, 0.8619], ["Lu", 0.415, 0.7512, 0.7492], ["O", 0.8172, 0.33, 0.9051], ["O", 0.4316, 0.4039, 0.7816], ["O", 0.0175, 0.0186, 0.6615], ["Lu", 0.767, 0.9158, 0.8057], ["O", 0.0923, 0.0236, 0.719], ["O", 0.6702, 0.1855, 0.7155], ["O", 0.1939, 0.9375, 0.8579], ["O", 0.1062, 0.3108, 0.7882], ["Al", 0.8111, 0.631, 0.8061], ["Lu", 0.5197, 0.8453, 0.9313], ["Lu", 0.8535, 0.343, 0.8091], ["O", 0.4041, 0.933, 0.7531], ["Al", 0.5432, 0.8562, 0.8611], ["O", 0.095, 0.7683, 0.7225], ["Lu", 0.8641, 0.3144, 0.6887], ["Lu", 0.2438, 0.9712, 0.7392], ["O", 0.5818, 0.8756, 0.7838], ["Lu", 0.3564, 0.4943, 0.939], ["O", 0.1975, 0.3113, 0.8428], ["O", 0.9535, 0.2289, 0.7289], ["O", 0.3195, 0.1662, 0.9612], ["O", 0.4777, 0.5027, 0.8442]]}, "structure_after_r2scan": {"lattice_angstrom": [[9.567, 5.524, 0.0], [-9.567, 5.524, 0.0], [0.0, 0.0, 45.165]], "sites_fractional": [["Ga", 0.9994, 0.4979, 0.6196], ["Ga", 0.1648, 0.8313, 0.622], ["Ga", 0.9976, 0.9975, 0.6212], ["Ga", 0.1668, 0.3365, 0.6223], ["Ga", 0.3348, 0.6689, 0.6217], ["Ga", 0.3283, 0.1656, 0.6233], ["Ga", 0.5006, 0.4985, 0.6206], ["Ga", 0.6666, 0.8251, 0.6208], ["Ga", 0.4956, 0.9992, 0.6204], ["Ga", 0.6693, 0.333, 0.621], ["Ga", 0.8359, 0.6668, 0.619], ["Ga", 0.8314, 0.1583, 0.6201], ["N", 0.1672, 0.6661, 0.6069], ["N", 0.3294, 0.0002, 0.6076], ["N", 0.1654, 0.1685, 0.6079], ["N", 0.3344, 0.5011, 0.6074], ["N", 0.5005, 0.834, 0.6071], ["N", 0.4992, 0.3291, 0.608], ["N", 0.6663, 0.6611, 0.6057], ["N", 0.8316, 0.994, 0.6062], ["N", 0.6662, 0.1657, 0.607], ["N", 0.8328, 0.4974, 0.6061], ["N", 0.0019, 0.8343, 0.6063], ["N", 0.9983, 0.3289, 0.607], ["Ga", 0.1673, 0.6672, 0.5639], ["Ga", 0.3323, 0.0002, 0.5643], ["Ga", 0.1667, 0.1671, 0.5645], ["Ga", 0.3333, 0.5003, 0.5641], ["Ga", 0.5001, 0.8333, 0.564], ["Ga", 0.4996, 0.3324, 0.5643], ["Ga", 0.6665, 0.6661, 0.5632], ["Ga", 0.8333, 0.999, 0.5636], ["Ga", 0.6667, 0.1667, 0.5638], ["Ga", 0.8331, 0.4995, 0.5633], ["Ga", 0.0008, 0.834, 0.5636], ["Ga", 0.0002, 0.3325, 0.5639], ["N", 0.0, 0.5, 0.5495], ["N", 0.1667, 0.8333, 0.5495], ["N", 0.0, 0.0, 0.5495], ["N", 0.1667, 0.3333, 0.5495], ["N", 0.3333, 0.6667, 0.5495], ["N", 0.3333, 0.1667, 0.5495], ["N", 0.5, 0.5, 0.5495], ["N", 0.6667, 0.8333, 0.5495], ["N", 0.5, 0.0, 0.5495], ["N", 0.6667, 0.3333, 0.5495], ["N", 0.8333, 0.6667, 0.5495], ["N", 0.8333, 0.1667, 0.5495], ["Ga", 0.0, 0.5, 0.5062], ["Ga", 0.1667, 0.8333, 0.5062], ["Ga", 0.0, 0.0, 0.5062], ["Ga", 0.1667, 0.3333, 0.5062], ["Ga", 0.3333, 0.6667, 0.5062], ["Ga", 0.3333, 0.1667, 0.5062], ["Ga", 0.5, 0.5, 0.5062], ["Ga", 0.6667, 0.8333, 0.5062], ["Ga", 0.5, 0.0, 0.5062], ["Ga", 0.6667, 0.3333, 0.5062], ["Ga", 0.8333, 0.6667, 0.5062], ["Ga", 0.8333, 0.1667, 0.5062], ["N", 0.1667, 0.6667, 0.492], ["N", 0.3333, 1.0, 0.492], ["N", 0.1667, 0.1667, 0.492], ["N", 0.3333, 0.5, 0.492], ["N", 0.5, 0.8333, 0.492], ["N", 0.5, 0.3333, 0.492], ["N", 0.6667, 0.6667, 0.492], ["N", 0.8333, 1.0, 0.492], ["N", 0.6667, 0.1667, 0.492], ["N", 0.8333, 0.5, 0.492], ["N", 0.0, 0.8333, 0.492], ["N", 1.0, 0.3333, 0.492], ["Ga", 0.1667, 0.6667, 0.4487], ["Ga", 0.3333, 1.0, 0.4487], ["Ga", 0.1667, 0.1667, 0.4487], ["Ga", 0.3333, 0.5, 0.4487], ["Ga", 0.5, 0.8333, 0.4487], ["Ga", 0.5, 0.3333, 0.4487], ["Ga", 0.6667, 0.6667, 0.4487], ["Ga", 0.8333, 1.0, 0.4487], ["Ga", 0.6667, 0.1667, 0.4487], ["Ga", 0.8333, 0.5, 0.4487], ["Ga", 0.0, 0.8333, 0.4487], ["Ga", 1.0, 0.3333, 0.4487], ["N", 0.0, 0.5, 0.4345], ["N", 0.1667, 0.8333, 0.4345], ["N", 0.0, 0.0, 0.4345], ["N", 0.1667, 0.3333, 0.4345], ["N", 0.3333, 0.6667, 0.4345], ["N", 0.3333, 0.1667, 0.4345], ["N", 0.5, 0.5, 0.4345], ["N", 0.6667, 0.8333, 0.4345], ["N", 0.5, 0.0, 0.4345], ["N", 0.6667, 0.3333, 0.4345], ["N", 0.8333, 0.6667, 0.4345], ["N", 0.8333, 0.1667, 0.4345], ["Ga", 0.0, 0.5, 0.3912], ["Ga", 0.1667, 0.8333, 0.3912], ["Ga", 0.0, 0.0, 0.3912], ["Ga", 0.1667, 0.3333, 0.3912], ["Ga", 0.3333, 0.6667, 0.3912], ["Ga", 0.3333, 0.1667, 0.3912], ["Ga", 0.5, 0.5, 0.3912], ["Ga", 0.6667, 0.8333, 0.3912], ["Ga", 0.5, 0.0, 0.3912], ["Ga", 0.6667, 0.3333, 0.3912], ["Ga", 0.8333, 0.6667, 0.3912], ["Ga", 0.8333, 0.1667, 0.3912], ["N", 0.1667, 0.6667, 0.377], ["N", 0.3333, 1.0, 0.377], ["N", 0.1667, 0.1667, 0.377], ["N", 0.3333, 0.5, 0.377], ["N", 0.5, 0.8333, 0.377], ["N", 0.5, 0.3333, 0.377], ["N", 0.6667, 0.6667, 0.377], ["N", 0.8333, 1.0, 0.377], ["N", 0.6667, 0.1667, 0.377], ["N", 0.8333, 0.5, 0.377], ["N", 0.0, 0.8333, 0.377], ["N", 1.0, 0.3333, 0.377], ["H", 0.3333, 1.0, 0.3544], ["H", 0.1667, 0.1667, 0.3544], ["H", 0.3333, 0.5, 0.3544], ["H", 0.5, 0.8333, 0.3544], ["H", 0.6667, 0.6667, 0.3544], ["H", 0.6667, 0.1667, 0.3544], ["H", 0.8333, 0.5, 0.3544], ["H", 0.0, 0.8333, 0.3544], ["H", 1.0, 0.3333, 0.3544], ["Ga", 0.0021, 0.5041, 0.9997], ["Ga", 0.1695, 0.8382, 0.0006], ["Ga", 0.9989, 0.0017, 0.0021], ["Ga", 0.1663, 0.3372, 0.0005], ["Ga", 0.3354, 0.6709, 0.9992], ["Ga", 0.3339, 0.1706, 0.0008], ["Ga", 0.5036, 0.5031, 0.0002], ["Ga", 0.6711, 0.8371, 0.9997], ["Ga", 0.5013, 0.003, 0.0015], ["Ga", 0.6674, 0.3386, 0.0012], ["Ga", 0.8353, 0.6696, 0.0008], ["Ga", 0.8281, 0.1718, 0.9987], ["N", 0.1698, 0.6699, 0.0143], ["N", 0.335, 0.0044, 0.0151], ["N", 0.1657, 0.17, 0.0145], ["N", 0.336, 0.5034, 0.0133], ["N", 0.5033, 0.8348, 0.0139], ["N", 0.5009, 0.3371, 0.0147], ["N", 0.6687, 0.6702, 0.0145], ["N", 0.8326, 0.0069, 0.0139], ["N", 0.6659, 0.1723, 0.0149], ["N", 0.8355, 0.5041, 0.0143], ["N", 0.0006, 0.8347, 0.0147], ["N", 0.9985, 0.3349, 0.0138], ["Ga", 0.1673, 0.667, 0.0573], ["Ga", 0.3336, 0.0005, 0.0578], ["Ga", 0.1667, 0.1674, 0.0576], ["Ga", 0.3338, 0.5007, 0.0571], ["Ga", 0.5004, 0.8331, 0.0573], ["Ga", 0.5001, 0.3337, 0.0577], ["Ga", 0.6669, 0.6673, 0.0576], ["Ga", 0.8327, 0.0013, 0.0573], ["Ga", 0.6669, 0.1675, 0.0578], ["Ga", 0.8341, 0.5007, 0.0575], ["Ga", 0.0002, 0.8331, 0.0578], ["Ga", 0.9994, 0.3332, 0.0571], ["N", 0.0, 0.5, 0.0717], ["N", 0.1667, 0.8333, 0.0717], ["N", 0.0, 0.0, 0.0717], ["N", 0.1667, 0.3333, 0.0717], ["N", 0.3333, 0.6667, 0.0717], ["N", 0.3333, 0.1667, 0.0717], ["N", 0.5, 0.5, 0.0717], ["N", 0.6667, 0.8333, 0.0717], ["N", 0.5, 0.0, 0.0717], ["N", 0.6667, 0.3333, 0.0717], ["N", 0.8333, 0.6667, 0.0717], ["N", 0.8333, 0.1667, 0.0717], ["Ga", 0.0, 0.5, 0.115], ["Ga", 0.1667, 0.8333, 0.115], ["Ga", 0.0, 0.0, 0.115], ["Ga", 0.1667, 0.3333, 0.115], ["Ga", 0.3333, 0.6667, 0.115], ["Ga", 0.3333, 0.1667, 0.115], ["Ga", 0.5, 0.5, 0.115], ["Ga", 0.6667, 0.8333, 0.115], ["Ga", 0.5, 0.0, 0.115], ["Ga", 0.6667, 0.3333, 0.115], ["Ga", 0.8333, 0.6667, 0.115], ["Ga", 0.8333, 0.1667, 0.115], ["N", 0.1667, 0.6667, 0.1292], ["N", 0.3333, 1.0, 0.1292], ["N", 0.1667, 0.1667, 0.1292], ["N", 0.3333, 0.5, 0.1292], ["N", 0.5, 0.8333, 0.1292], ["N", 0.5, 0.3333, 0.1292], ["N", 0.6667, 0.6667, 0.1292], ["N", 0.8333, 1.0, 0.1292], ["N", 0.6667, 0.1667, 0.1292], ["N", 0.8333, 0.5, 0.1292], ["N", 0.0, 0.8333, 0.1292], ["N", 1.0, 0.3333, 0.1292], ["Ga", 0.1667, 0.6667, 0.1725], ["Ga", 0.3333, 1.0, 0.1725], ["Ga", 0.1667, 0.1667, 0.1725], ["Ga", 0.3333, 0.5, 0.1725], ["Ga", 0.5, 0.8333, 0.1725], ["Ga", 0.5, 0.3333, 0.1725], ["Ga", 0.6667, 0.6667, 0.1725], ["Ga", 0.8333, 1.0, 0.1725], ["Ga", 0.6667, 0.1667, 0.1725], ["Ga", 0.8333, 0.5, 0.1725], ["Ga", 0.0, 0.8333, 0.1725], ["Ga", 1.0, 0.3333, 0.1725], ["N", 0.0, 0.5, 0.1867], ["N", 0.1667, 0.8333, 0.1867], ["N", 0.0, 0.0, 0.1867], ["N", 0.1667, 0.3333, 0.1867], ["N", 0.3333, 0.6667, 0.1867], ["N", 0.3333, 0.1667, 0.1867], ["N", 0.5, 0.5, 0.1867], ["N", 0.6667, 0.8333, 0.1867], ["N", 0.5, 0.0, 0.1867], ["N", 0.6667, 0.3333, 0.1867], ["N", 0.8333, 0.6667, 0.1867], ["N", 0.8333, 0.1667, 0.1867], ["Ga", 0.0, 0.5, 0.23], ["Ga", 0.1667, 0.8333, 0.23], ["Ga", 0.0, 0.0, 0.23], ["Ga", 0.1667, 0.3333, 0.23], ["Ga", 0.3333, 0.6667, 0.23], ["Ga", 0.3333, 0.1667, 0.23], ["Ga", 0.5, 0.5, 0.23], ["Ga", 0.6667, 0.8333, 0.23], ["Ga", 0.5, 0.0, 0.23], ["Ga", 0.6667, 0.3333, 0.23], ["Ga", 0.8333, 0.6667, 0.23], ["Ga", 0.8333, 0.1667, 0.23], ["N", 0.1667, 0.6667, 0.2442], ["N", 0.3333, 1.0, 0.2442], ["N", 0.1667, 0.1667, 0.2442], ["N", 0.3333, 0.5, 0.2442], ["N", 0.5, 0.8333, 0.2442], ["N", 0.5, 0.3333, 0.2442], ["N", 0.6667, 0.6667, 0.2442], ["N", 0.8333, 1.0, 0.2442], ["N", 0.6667, 0.1667, 0.2442], ["N", 0.8333, 0.5, 0.2442], ["N", 0.0, 0.8333, 0.2442], ["N", 1.0, 0.3333, 0.2442], ["H", 0.3333, 1.0, 0.2668], ["H", 0.1667, 0.1667, 0.2668], ["H", 0.3333, 0.5, 0.2668], ["H", 0.5, 0.8333, 0.2668], ["H", 0.6667, 0.6667, 0.2668], ["H", 0.6667, 0.1667, 0.2668], ["H", 0.8333, 0.5, 0.2668], ["H", 0.0, 0.8333, 0.2668], ["H", 1.0, 0.3333, 0.2668], ["O", 0.0904, 0.5036, 0.8387], ["Lu", 0.1421, 0.1693, 0.688], ["Lu", 0.1441, 0.156, 0.9364], ["Lu", 0.2684, 0.1669, 0.8695], ["Lu", 0.9932, 0.8268, 0.6874], ["O", 0.4925, 0.0069, 0.6614], ["O", 0.1867, 0.0266, 0.9085], ["O", 0.8858, 0.8532, 0.9065], ["Lu", 0.8481, 0.5071, 0.8787], ["O", 0.6871, 0.6853, 0.7892], ["O", 0.6809, 0.3397, 0.6641], ["Lu", 0.49, 0.1683, 0.687], ["O", 0.5132, 0.0065, 0.9613], ["O", 0.9941, 0.4853, 0.66], ["Lu", 0.0889, 0.3973, 0.7453], ["Al", 0.6728, 0.5121, 0.9431], ["Lu", 0.0602, 0.0891, 0.7586], ["O", 0.9544, 0.4532, 0.721], ["O", 0.2668, 0.3218, 0.7257], ["Lu", 0.6118, 0.6073, 0.8699], ["O", 0.7451, 0.3339, 0.8459], ["O", 0.8155, 0.671, 0.9587], ["O", 0.9941, 0.1727, 0.9079], ["O", 0.5477, 0.1597, 0.9146], ["O", 0.3451, 0.8424, 0.9091], ["Lu", 0.1466, 0.6427, 0.6867], ["O", 0.8446, 0.6655, 0.6592], ["O", 0.3467, 0.6753, 0.9577], ["O", 0.8431, 0.9402, 0.7582], ["O", 0.2502, 0.5803, 0.7214], ["O", 0.7736, 0.5958, 0.8424], ["Lu", 0.8593, 0.0142, 0.8793], ["O", 0.5696, 0.3711, 0.7204], ["Lu", 0.7057, 0.7386, 0.7422], ["O", 0.8779, 0.1525, 0.8365], ["O", 0.7912, 0.2287, 0.7726], ["O", 0.204, 0.0283, 0.781], ["O", 0.0368, 0.5115, 0.7801], ["Lu", 0.3521, 0.0219, 0.9356], ["O", 0.0417, 0.7095, 0.8915], ["Lu", 0.1606, 0.6808, 0.9334], ["O", 0.9852, 0.9832, 0.9614], ["Lu", 0.3553, 0.5167, 0.6872], ["Al", 0.0516, 0.8844, 0.8867], ["Al", 0.0315, 0.171, 0.8208], ["O", 0.3089, 0.5844, 0.7888], ["O", 0.8185, 0.6651, 0.7198], ["O", 0.8069, 0.1998, 0.9585], ["O", 0.4993, 0.5729, 0.7301], ["Lu", 0.2348, 0.46, 0.8679], ["O", 0.2963, 0.3386, 0.9004], ["O", 0.1678, 0.3425, 0.959], ["Lu", 0.4388, 0.9457, 0.8024], ["Lu", 0.9909, 0.3386, 0.9311], ["O", 0.5253, 0.1587, 0.7957], ["O", 0.6562, 0.8046, 0.6605], ["O", 0.6474, 0.968, 0.8935], ["Lu", 0.6339, 0.9551, 0.6805], ["O", 0.5045, 0.4948, 0.6618], ["O", 0.4614, 0.1989, 0.8564], ["O", 0.5113, 0.6773, 0.9037], ["O", 0.6751, 0.3655, 0.9595], ["Lu", 0.5655, 0.3357, 0.8211], ["Lu", 0.757, 0.0658, 0.7447], ["Al", 0.6941, 0.242, 0.9375], ["Lu", 0.9431, 0.602, 0.7494], ["O", 0.0139, 0.5109, 0.9595], ["O", 0.3272, 0.6646, 0.6628], ["O", 0.9787, 0.0099, 0.8047], ["O", 0.0177, 0.9852, 0.859], ["O", 0.1805, 0.3517, 0.6637], ["O", 0.3205, 0.1702, 0.6648], ["Lu", 0.609, 0.1432, 0.8719], ["Lu", 0.6156, 0.2532, 0.7545], ["O", 0.6914, 0.5219, 0.9042], ["O", 0.6077, 0.859, 0.7236], ["O", 0.4843, 0.939, 0.8495], ["O", 0.8152, 0.1333, 0.6608], ["O", 0.1684, 0.5126, 0.9073], ["Lu", 0.326, 0.4129, 0.8031], ["Lu", 0.6791, 0.521, 0.6844], ["O", 0.1504, 0.8134, 0.6625], ["O", 0.2193, 0.7765, 0.8167], ["O", 0.6783, 0.817, 0.8513], ["O", 0.5214, 0.5046, 0.9587], ["Al", 0.44, 0.394, 0.7391], ["O", 0.1867, 0.8459, 0.9606], ["Lu", 0.0937, 0.9006, 0.8161], ["O", 0.9555, 0.7277, 0.7894], ["Al", 0.1732, 0.6064, 0.8056], ["O", 0.6944, 0.8418, 0.9582], ["O", 0.3746, 0.6708, 0.8564], ["O", 0.7467, 0.4522, 0.7872], ["Al", 0.8443, 0.8364, 0.9443], ["O", 0.4271, 0.1054, 0.7303], ["Lu", 0.2478, 0.7744, 0.8647], ["Lu", 0.4176, 0.7225, 0.7506], ["O", 0.8172, 0.3349, 0.9074], ["O", 0.4487, 0.3623, 0.7771], ["O", 0.0037, 0.9953, 0.6618], ["Lu", 0.7504, 0.8897, 0.806], ["O", 0.0997, 0.0033, 0.7199], ["O", 0.6778, 0.1587, 0.7133], ["O", 0.2051, 0.9369, 0.8583], ["O", 0.0982, 0.2781, 0.7872], ["Al", 0.7896, 0.6167, 0.8033], ["Lu", 0.5323, 0.8564, 0.9333], ["Lu", 0.8818, 0.3421, 0.811], ["O", 0.3317, 0.8391, 0.7628], ["Al", 0.5335, 0.824, 0.8675], ["O", 0.0962, 0.7497, 0.721], ["Lu", 0.851, 0.3092, 0.6854], ["Lu", 0.2407, 0.9444, 0.7428], ["O", 0.595, 0.9081, 0.7839], ["Lu", 0.3588, 0.5068, 0.933], ["O", 0.1881, 0.2719, 0.8402], ["O", 0.9727, 0.1914, 0.7254], ["O", 0.3204, 0.1683, 0.9607], ["O", 0.4631, 0.4567, 0.8403]]}, "definitions": "The barrier for holes is the channel's valence edge less the insulator's, and that for electrons is the insulator's conduction edge less the channel's. By our own rule, the glass's valence edge passes over one filled level for every 20 anions, which in oxides usually puts it 0.2 to 0.7 eV under the highest, and with nitrogen can put it further. Its conduction edge passes over up to as many empty levels that are spread over fewer than ten atoms.", "run_times": ["r²SCAN and HSE06 on the channel's crystal (4 atoms): 11 s on 16 vCPUs (Intel Xeon).", "melt, quench and vibrations of the glass with PET-MAD, 6 runs (100 atoms): 1,781 to 4,640 s each on 4 vCPUs (AMD EPYC).", "r²SCAN relaxation of the glass in the DFT code, 6 runs (100 atoms): 194 to 373 s each on 16 vCPUs (Intel Xeon).", "levels of the glass in the DFT code, once with HSE06 and twice with dielectric-dependent PBE0, 6 runs (100 atoms): 398 to 687 s each on 16 vCPUs (AMD EPYC, Intel Xeon).", "melt and quench of the insulator on the channel with PET-MAD, 10 runs (287 atoms): 598 to 5,746 s each on 16 vCPUs (AMD EPYC, Intel Xeon).", "r²SCAN relaxation of the stack in the DFT code, 10 runs (377 atoms): 467 to 1,659 s each on 16 vCPUs (AMD EPYC, Intel Xeon)."]}